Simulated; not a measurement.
{"formula": "CaInTe2", "space_group": "P4/mmm", "property": "electric field gradients and quadrupole couplings", "method": {"name": "r²SCAN+rVV10", "program": "dft", "known_error": "In our tests on 74 crystals, 83 quadrupole couplings of various elements lay typically 10% from the measured ones, and within 25% four times in five, though small ones can be far off."}, "notes": ["The gradients are for atoms at rest. Vzz is the tensor's principal value of largest size. A coupling is the size of eQVzz/h, for the isotope's tabulated quadrupole moment Q (Stone, IAEA, INDC(NDS)-0833, 2021). A site's number counts its element's sites in the structure's order.", "Spin–orbit coupling is left out, which can move the gradients at and beside In and Te. In our tests it moved some heavy elements' by next to nothing, and Bi's in Bi₂Se₃ by over half."], "caution": "Some of these results are doubtful; see the notes after them.", "values": {"sites": {"Ca": {"Vzz_1e21_V_per_m2": 0.8, "asymmetry": 0.0, "isotope": "43Ca", "quadrupole_coupling_size_MHz": 0.789, "highest_NQR_line_MHz": 0.169}, "In": {"Vzz_1e21_V_per_m2": 1.94, "asymmetry": 0.0, "Vzz_axis": "along c (towards a neighbouring Te)", "isotope": "115In", "quadrupole_coupling_size_MHz": 36.3, "highest_NQR_line_MHz": 6.04}, "Te1": {"Vzz_1e21_V_per_m2": -32.5, "asymmetry": 0.0}, "Te2": {"Vzz_1e21_V_per_m2": 24.9, "asymmetry": 0.0}}}, "structure": {"cell": {"a": 4.416, "c": 6.378}, "sites": [["Ca", "1a", 0, 0, 0], ["In", "1d", 0.5, 0.5, 0.5], ["Te", "1b", 0, 0, 0.5], ["Te", "1c", 0.5, 0.5, 0]], "relaxed_in": "r²SCAN+rVV10", "starting_structure": "a calculated one from the Alexandria database"}, "ground_state": {"method": "r²SCAN+rVV10", "program": "dft", "energy_above_hull_meV_per_atom": 58, "magnetic_order": "none"}, "notes_on_the_results": {"notes": ["At In, a coarser mesh of k-points changes the gradient by 7%.", "By Löwdin's projections, In's p orbital along the axis of Vzz holds 0.53 electrons, and the two across it 0.52 each on average. These counts move charge from anions to cations, so they compare only between sites with like neighbours, and to about 0.03 electron. In our tests an imbalance of under 0.2 electron followed the gradient poorly.", "At Ca, Te1 and Te2, a coarser mesh of k-points may change the gradient by up to a quarter, or by 0.04 × 10²¹ V/m² where it is small.", "The remaining notes are on the crystal's structure and ground state.", "The crystal's relaxation began in space group P4mm with 4 atoms in the primitive cell, and ended within 0.03 Å of the higher symmetry of space group P4/mmm."]}, "run_times": {"this_property": ["r²SCAN+rVV10 single point with electric field gradients, 2 runs (4 atoms): 7 s (3,042 k-points) and 19 s (7,776 k-points) on 16 vCPUs (AMD EPYC).", "r²SCAN+rVV10 single point (4 atoms, 1,694 k-points): 24 s on 4 vCPUs (AMD EPYC).", "Together these used 8.5 vCPU-minutes."]}}